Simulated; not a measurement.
{"material": "amorphous Si₅₃B₄₇ oxynitride with 35% N", "family": "silicate glasses and oxynitrides", "design": {"base": "Si", "second": "B", "second_percent": 47, "third": null, "third_percent": 0, "fourth": null, "fourth_percent": 0, "nitrogen": 35}, "nominal_atomic_percent": {"B": 18.78, "N": 21.01, "O": 39.02, "Si": 21.18}, "method": "One cell of this glass, which learned potentials quenched from the melt and DFT then relaxed. One cell's values scatter about the glass's. Springs kept the hot anions from pairing. So fast a quench leaves more disorder than a real glass has, and the composition may really crystallise or unmix. VASP then calculated the cells in r²SCAN+rVV10 at one k-point, without spin. A cell counts as relaxed if no force is over 0.15 eV/Å. A learned potential proposes how the ions follow a strain or a field, and directions in which it slides are pinned. That can leave one cell's modulus a fifth too high. The moduli are Voigt's averages, an upper bound. Neighbours are counted within 1.32 times the cation's usual distance to its three nearest anions, and their means are over the cations. The mean bond length averages each kind of bond's median. The formation energy is from the elements' crystals and molecules, whose runs had their own cutoff and k-meshes, with no correction. The electrons' responses are plain r²SCAN's. The spectrum is of independent electrons on a finer mesh, with the empty bands raised by HSE06's shift. Tauc's line is fitted where α is 30,000 to 200,000 per cm, and no gap is given where it ends well below the cells' lowest transitions. The index is at 633 nm, from ε∞ in a finite field, with that spectrum's dispersion.", "check_against_measurements": {"summary": "Against measurements on dense films and bulk glasses of oxides and oxynitrides, this method's mean error, and its root-mean-square error in a change, were: density 1% low and 5% (45 cases); Young's modulus 18% low and 21% (29 cases); index 1% high and 3% (34 cases); dielectric constant κ 3% low and 37% (76 cases); Tauc gap 13% low and 23% (31 cases, and 1 with no value). Over amorphous materials of all sorts, they were 1% high and 2% for 50 bond lengths, and 1% high and 13% for 53 coordination numbers. No formation energy or thermal conductivity was compared.", "properties": {"density": {"bar": "met", "least_change_taken_as_resolved": "12%"}, "Young's modulus": {"bar": "missed, with an error in a change of 21% (23% among films), against a bar of 11% and 64% for predicting no change", "least_change_taken_as_resolved": "26%"}, "refractive index": {"bar": "missed, with an error in a change of 4.1% among films, against a bar of 3.5% and 19% for predicting no change", "least_change_taken_as_resolved": "7%"}, "dielectric constant κ": {"bar": "missed, with an error in a change of 37% (45% among films), against a bar of 15% and 90% for predicting no change", "least_change_taken_as_resolved": "57%"}, "Tauc gap": {"bar": "missed, with an error in a change of 23%, against a bar of 9% and 39% for predicting no change", "least_change_taken_as_resolved": "26%"}, "mean bond length": {"bar": "missed, with an error in a change of 2.7% among films, against a bar of 2% and 22% for predicting no change", "least_change_taken_as_resolved": "4%"}, "mean coordination number": {"bar": "missed, with an error in a change of 13% (15% among films), against a bar of 10% and 69% for predicting no change", "least_change_taken_as_resolved": "17%"}}}, "caution": "Some of these results are doubtful; see the notes after them.", "atoms_in_the_cell": {"B": 19, "N": 21, "O": 39, "Si": 21}, "density_g_per_cm3": 2.456, "youngs_modulus_gpa": 118.07, "mean_coordination": 3.5, "mean_bond_length_angstrom": 1.567, "formation_energy_ev_per_atom": -2.096, "static_dielectric_constant": 4.937, "refractive_index": 1.675, "tauc_gap_ev": 5.383, "bulk_modulus_gpa": 76.16, "shear_modulus_gpa": 47.547, "electronic_dielectric_constant": 2.755, "hse06_gap_between_levels_at_gamma_ev": 5.341, "failures": [], "structure_from_the_learned_potential": {"cubic_cell_side_angstrom": 10.523, "positions_angstrom": {"B": [[0.863, 4.684, 5.15], [4.524, 1.653, 1.172], [5.18, 6.142, 9.121], [3.453, 2.191, 3.484], [9.915, 3.82, 7.073], [6.121, 2.393, 9.857], [1.132, 8.637, 5.46], [3.414, 4.054, 5.351], [8.244, 7.644, 7.109], [4.217, 1.926, 5.995], [6.326, 6.772, 0.571], [4.604, 3.043, 7.986], [5.526, 3.516, 5.625], [8.482, 3.196, 8.975], [3.348, 8.261, 3.462], [7.028, 8.126, 2.527], [4.674, 8.94, 1.937], [0.404, 0.59, 8.683], [4.609, 5.71, 6.743]], "N": [[5.979, 9.171, 2.4], [2.14, 9.076, 6.413], [0.0, 9.38, 4.937], [8.06, 8.892, 3.306], [3.632, 2.664, 4.872], [6.891, 6.745, 1.973], [4.65, 4.734, 5.664], [3.409, 9.419, 2.543], [7.461, 2.22, 9.351], [3.38, 0.881, 0.67], [4.598, 2.181, 2.559], [1.806, 0.479, 8.585], [2.23, 1.604, 3.03], [8.184, 8.667, 6.092], [9.65, 0.649, 8.611], [2.081, 4.437, 5.852], [10.067, 4.56, 5.811], [5.284, 2.628, 6.762], [6.827, 0.145, 7.616], [3.861, 0.66, 6.546], [9.196, 5.281, 1.567]], "O": [[0.122, 6.516, 10.156], [0.871, 0.135, 1.712], [6.645, 7.825, 10.283], [4.517, 0.059, 9.014], [7.126, 1.23, 2.852], [5.776, 5.728, 10.327], [1.882, 5.37, 8.54], [1.358, 7.388, 4.96], [8.223, 6.315, 6.686], [0.952, 5.127, 3.826], [8.408, 7.945, 8.438], [4.286, 7.169, 9.127], [10.153, 1.36, 3.87], [9.278, 3.714, 9.937], [6.507, 10.435, 4.958], [4.555, 7.904, 1.053], [5.378, 5.522, 7.894], [5.711, 1.788, 0.489], [8.698, 3.562, 7.651], [3.223, 3.236, 7.955], [9.51, 6.926, 4.511], [0.512, 3.351, 7.717], [5.136, 3.1, 9.22], [0.403, 7.248, 2.257], [7.842, 5.194, 4.124], [4.017, 8.373, 4.63], [10.243, 2.615, 1.719], [9.038, 8.075, 0.609], [1.076, 1.031, 6.074], [1.064, 4.287, 0.412], [4.894, 8.867, 7.026], [6.907, 3.858, 2.165], [3.669, 6.679, 6.632], [7.784, 10.073, 10.055], [2.828, 7.057, 3.051], [6.296, 3.099, 4.586], [8.841, 0.761, 5.898], [2.578, 6.4, 0.341], [2.657, 9.017, 10.115]], "Si": [[7.591, 10.27, 6.175], [3.655, 8.221, 6.2], [6.905, 10.234, 3.387], [8.044, 8.494, 9.927], [7.972, 0.658, 8.892], [10.035, 3.934, 0.818], [9.068, 8.466, 4.616], [0.56, 1.535, 2.575], [9.914, 6.803, 1.061], [5.123, 10.392, 7.523], [3.068, 0.037, 9.732], [2.503, 0.226, 2.009], [2.233, 0.21, 6.871], [8.841, 5.675, 5.307], [1.438, 5.597, 10.068], [1.302, 6.678, 3.483], [6.256, 2.62, 3.026], [7.706, 5.262, 2.483], [3.464, 7.653, 10.42], [1.936, 4.103, 7.528], [10.3, 0.53, 5.235]]}}, "structure_relaxed_by_dft": {"cubic_cell_side_angstrom": 10.502, "positions_angstrom": {"B": [[0.869, 4.664, 5.124], [4.516, 1.617, 1.184], [5.173, 6.117, 9.102], [3.43, 2.184, 3.49], [9.893, 3.796, 7.036], [6.112, 2.388, 9.867], [1.148, 8.629, 5.423], [3.416, 4.073, 5.314], [8.24, 7.633, 7.101], [4.228, 1.942, 5.994], [6.312, 6.758, 0.576], [4.603, 3.068, 8.004], [5.548, 3.535, 5.639], [8.439, 3.21, 8.937], [3.352, 8.204, 3.453], [7.015, 8.125, 2.512], [4.659, 8.951, 1.929], [0.411, 0.591, 8.674], [4.598, 5.697, 6.721]], "N": [[5.969, 9.183, 2.381], [2.164, 9.068, 6.366], [0.016, 9.373, 4.903], [8.049, 8.877, 3.301], [3.614, 2.659, 4.873], [6.854, 6.737, 1.978], [4.658, 4.741, 5.634], [3.39, 9.4, 2.57], [7.442, 2.226, 9.343], [3.372, 0.846, 0.679], [4.589, 2.147, 2.572], [1.815, 0.477, 8.561], [2.2, 1.633, 2.997], [8.178, 8.648, 6.08], [9.634, 0.667, 8.581], [2.084, 4.439, 5.832], [10.049, 4.537, 5.777], [5.27, 2.663, 6.774], [6.824, 0.139, 7.614], [3.877, 0.676, 6.546], [9.163, 5.283, 1.58]], "O": [[0.122, 6.515, 10.138], [0.84, 0.12, 1.729], [6.626, 7.82, 10.274], [4.506, 10.494, 9.006], [7.141, 1.238, 2.851], [5.771, 5.711, 10.308], [1.839, 5.367, 8.504], [1.378, 7.381, 4.918], [8.217, 6.298, 6.686], [0.965, 5.094, 3.791], [8.398, 7.943, 8.431], [4.283, 7.152, 9.109], [10.117, 1.393, 3.865], [9.208, 3.775, 9.898], [6.494, 10.419, 4.952], [4.531, 7.906, 1.056], [5.368, 5.492, 7.875], [5.704, 1.745, 0.5], [8.669, 3.541, 7.607], [3.216, 3.246, 7.976], [9.511, 6.906, 4.509], [0.513, 3.323, 7.682], [5.122, 3.111, 9.25], [0.406, 7.242, 2.253], [7.795, 5.205, 4.133], [4.06, 8.284, 4.602], [10.167, 2.591, 1.676], [9.014, 8.072, 0.622], [1.09, 1.035, 6.048], [1.033, 4.266, 0.404], [4.917, 8.842, 6.982], [6.878, 3.853, 2.161], [3.648, 6.661, 6.632], [7.77, 10.07, 10.063], [2.841, 7.004, 3.015], [6.287, 3.076, 4.589], [8.833, 0.754, 5.889], [2.589, 6.344, 0.335], [2.616, 8.973, 10.098]], "Si": [[7.581, 10.25, 6.17], [3.669, 8.194, 6.17], [6.899, 10.221, 3.378], [8.022, 8.491, 9.915], [7.961, 0.666, 8.891], [9.973, 3.935, 0.805], [9.067, 8.448, 4.604], [0.531, 1.544, 2.556], [9.889, 6.799, 1.064], [5.125, 10.361, 7.514], [3.057, 0.01, 9.72], [2.477, 0.215, 2.019], [2.247, 0.218, 6.849], [8.824, 5.66, 5.301], [1.425, 5.577, 10.041], [1.316, 6.645, 3.457], [6.239, 2.609, 3.029], [7.668, 5.26, 2.491], [3.447, 7.621, 10.4], [1.933, 4.091, 7.506], [10.287, 0.541, 5.215]]}}, "notes_on_the_results": {"known_limit": "Over the 6 cells of amorphous Si₅₃B₄₇ oxynitride with 35% N, 10 of the 113 B atoms have only two neighbours. The learned potential's fast quench often leaves such atoms, so boron's coordination here, and the properties that depend on it, needn't be a real glass's."}, "run_times": ["melt and quench on the learned potential PET-MAD-S 1.6 (with VASP's single points, to correct its pressure), 6 runs (98 to 100 atoms): 5,910 to 6,148 s each on 4 vCPUs (AMD EPYC).", "r²SCAN+rVV10 relaxation in VASP, 6 runs (98 to 100 atoms): 202 to 415 s each on 16 vCPUs (AMD EPYC, Intel Xeon).", "r²SCAN response to a field in VASP, 4 runs (100 atoms): 627 to 1,106 s each on 16 vCPUs (AMD EPYC, Intel Xeon).", "r²SCAN+rVV10 force constants in VASP, 4 runs (100 atoms): 457 to 630 s each on 16 vCPUs (AMD EPYC).", "r²SCAN+rVV10 elastic constants in VASP, 6 runs (98 to 100 atoms): 526 to 1,227 s each on 16 vCPUs (AMD EPYC, Intel Xeon).", "HSE06 levels in VASP, 4 runs (100 atoms): 89 to 250 s each on 16 vCPUs (AMD EPYC, Intel Xeon).", "r²SCAN optical spectrum in VASP, 4 runs (100 atoms): 347 to 591 s each on 16 vCPUs (AMD EPYC)."]}